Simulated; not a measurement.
{"step": "Mo(N(CH3)2)2* + O* → Mo(CH3NCH2)(N(CH3)2)* + OH*", "face": "Mo(321)", "about": "Part of a network of reactions for the thermal atomic layer deposition of Mo on itself. The slab was cut from the crystal at rev-vdW-DF2's lattice (a = 3.149 Å), and is 8.2 Å thick, with its lowest 45% of atoms held. It has narrow (110) terraces, between close-packed steps. In rev-vdW-DF2's tests of this slab with Cl, CO and an adatom, a finer k-mesh than the energies' moved an energy of adsorption by up to 0.02 eV (0.9%), a wider cell (where the site was the same) by 0.010 eV (0.5%), and more held layers by 0.007 eV (0.4%), where the percentages are of those energies' mean size.", "method": "Plane-wave PAW DFT in our DFT code. rev-vdW-DF2 made the structures and vibrations, from starts that learned potentials proposed, and r²SCAN+rVV10, optB88-vdW and RPBE are single points on those structures. optB88-vdW is close kin to rev-vdW-DF2, so their agreement shows little, and RPBE has no dispersion, so it binds large fragments too weakly. A star marks what is adsorbed. Each fragment is alone in its cell on a clean face, where a film that grows is crowded and rough. Energies are electronic, with no zero-point energy unless they say so. The slab is Mo66, with its lowest 30 atoms held, in a cell of 1.11 nm² by 25 Å, with a dipole correction. Its k-mesh is 2×2 shifted for structures and 3×3 for energies, which are extrapolated from a Gaussian smearing of 0.2 eV. Each energy had a search for lower electronic states. rev-vdW-DF2's also tested for a magnet, and the other methods have spin only where it found one. Wavenumbers are with the slab held still, so by the reduced mass the stretch of a bond to one of its atoms is too low, by up to about half where that atom is much the lighter. Reactants and products are each at their lowest found, and apart, from runs that aren't among those timed here. Atoms count as bonded within 1.22 times the sum of their covalent radii plus 0.1 Å, and hollows of different stacking aren't told apart.", "search": "The learned potential PET-MAD began 18 scans and 40 guesses with the bonds half made, and refined the lowest, which it also tried at 24 other places. Another learned potential climbed from 32 copies of the lowest tops. DFT tried 3 of the lowest paths, and a lower one may exist. Moves between sites and conformers are taken to be faster than the step. One calculator jumped between all these structures, which is the likely cause of any warning on its trajectory's energy.", "known_errors": ["Against 15 barriers of small molecules on Ru, Rh, Ir and NiAl, derived from measurements (three are those of functionals that match molecular beams, one of them RPBE), the mean absolute error was 0.41 eV (46% of the mean size) in rev-vdW-DF2, 0.50 (55%) in r²SCAN+rVV10, 0.35 (39%) in optB88-vdW and 0.16 (18%) in RPBE. On average rev-vdW-DF2 put the 7 from the gas 0.56 eV (77%) too low, the 5 splittings on the surface 0.29 eV (31%) too low and the 3 recombinations 0.28 eV (22%) too high. In rev-vdW-DF2, 29 differences between them of over 0.2 eV (0.87 on average) were 58% off, and 86% had the right sign. So rev-vdW-DF2 missed our pass mark (0.2 eV and 25%, with differences under 50% off and 85% right in sign). RPBE met it. Trends between faces are barely tested. No measured case had a halogen, a precursor or a large ligand, or was on Mo or a silicide.", "In all 26 whole reactions that were checked against tabulated enthalpies (of metal halides, carbonyls and RuO₄), all four methods put the way from the gaseous precursor to the film too far uphill, by a mean 1.6 to 1.9 eV a molecule (47% to 57% of the mean size). Their spread doesn't show this error, and how it's shared among the steps is unknown.", "A random 162 steps were searched again on PET-MAD alone, about three times as hard and from another seed. In rev-vdW-DF2 its top was over 0.1 eV lower (about 14% of a typical barrier) in 24, and that much higher in 11. Only 10 of the lower ones were converged saddles that lead to the products, and those were at most 0.5 eV lower.", "As a test of the program alone, VASP made r²SCAN+rVV10 single points on the same structures for 1099 steps of smaller fragments without spin. Its barriers differed from our DFT code's by a mean 0.004 eV (0.6% of their mean size), and by at most 0.03."], "outcome": "The top is a saddle that was converged on DFT's forces, with a negative curvature along its mode. DFT relaxations from its two sides gave the structures before and after it. Those could stop at 0.05 eV/Å, so either may be a shelf and no true minimum.", "top_above_the_reactants_eV": {"rev-vdW-DF2": 1.14, "r²SCAN+rVV10": 1.21, "optB88-vdW": 1.18, "RPBE": 1.11, "range": "0.10 eV, 9% of their mean size (0.07 eV without RPBE)"}, "reaction_energy_eV": {"rev-vdW-DF2": -0.12, "r²SCAN+rVV10": -0.15, "optB88-vdW": -0.09, "RPBE": -0.24, "range": "0.15 eV, 100% of their mean size (0.06 eV without RPBE)", "signs": "agree"}, "rates": {"about": "By transition-state theory, at kT/h over the highest in free energy of the top and the two sides, with no tunnelling, diffusion or count of equivalent paths. Where two fragments meet, a constant is per site, and is to be multiplied by both coverages. The adsorbate's atoms vibrate harmonically on a rigid slab, with imaginary modes and those under 50 cm⁻¹ raised to that, which understates the entropy of what is loosely bound.", "°C": [200, 300, 400], "forward": {"rev-vdW-DF2_zero_point_change_to_the_top_eV": -0.12, "rev-vdW-DF2_prefactor_over_the_top_at_300_°C_per_s": "2.2e+12", "log10_rate_constant_per_s": {"rev-vdW-DF2": [1.5, 3.4, 4.8], "r²SCAN+rVV10": [0.8, 2.8, 4.3], "optB88-vdW": [1.0, 3.0, 4.4], "RPBE": [1.8, 3.6, 5.0], "range": [1.0, 0.8, 0.7], "range_without_RPBE": [0.7, 0.6, 0.5]}}, "backward": {"rev-vdW-DF2_zero_point_change_to_the_top_eV": -0.11, "rev-vdW-DF2_prefactor_over_the_top_at_300_°C_per_s": "3.8e+12", "log10_rate_constant_per_s": {"rev-vdW-DF2": [0.4, 2.5, 4.0], "r²SCAN+rVV10": [-0.7, 1.6, 3.3], "optB88-vdW": [0.2, 2.4, 3.9], "RPBE": [-0.6, 1.7, 3.3], "range": [1.1, 0.9, 0.7], "range_without_RPBE": [1.1, 0.9, 0.7]}}}, "in_rev-vdW-DF2": {"apart": {"Mo(N(CH3)2)2*": "Mo to 6 Mo; N to 1 Mo (×2)", "O*": "O to 3 Mo", "Mo(CH3NCH2)(N(CH3)2)*": "Mo to 6 Mo; C to 1 Mo; N to 2 Mo; N to 1 Mo", "OH*": "O to 2 Mo"}, "along_the_path": {"before": {"eV_against_the_top_on_the_structures_mesh": -1.17, "parting_C16–H17_Å": 1.09, "forming_H17–O20_Å": 2.34, "bonded": "Mo to 6 Mo; N to 1 Mo (×2); O to 2 Mo"}, "top": {"eV_against_the_top_on_the_structures_mesh": 0.0, "parting_C16–H17_Å": 1.46, "forming_H17–O20_Å": 1.21, "bonded": "Mo to 6 Mo; N to 1 Mo (×2); O to 2 Mo"}, "after": {"eV_against_the_top_on_the_structures_mesh": -0.38, "parting_C16–H17_Å": 2.36, "forming_H17–O20_Å": 0.97, "bonded": "Mo to 6 Mo; N to 1 Mo (×2); O to 2 Mo"}}, "at_the_top": {"bonds_to_the_slab_Å": {"Mo1–Mo(s)": [2.46, 2.83, 2.84, 2.93, 2.94, 3.2], "N6–Mo(s)": [2.17], "N15–Mo(s)": [2.2], "O20–Mo(s)": [2.02, 2.04]}, "own_bonds_Å": {"Mo1–N6": 2.17, "C2–N6": 1.48, "N6–C7": 1.48, "Mo1–N15": 2.08, "C11–N15": 1.47, "Mo1–C16": 2.4, "N15–C16": 1.44, "H17–O20": 1.21}, "bader_charge_e": -1.34, "bader_charges_e": {"Mo1": 0.65, "C2": 0.3, "N6": -1.11, "C7": 0.27, "C11": 0.31, "N15": -1.12, "C16": -0.01, "O20": -1.11}, "work_function_eV": {"clean": 4.45, "with_it": 3.75}, "d_band_centre_of_the_bonded_atoms_when_clean_eV": -0.19, "largest_move_of_a_slab_atom_Å": 0.16, "wavenumbers_cm-1": "1312i 64 83 103 113 123 143 159 182 195 199 215 234 251 267 272 312 348 374 400 457 482 512 569 607 879 890 981 1001 1035 1058 1075 1091 1110 1116 1151 1189 1227 1347 1357 1373 1385 1400 1409 1414 1418 1423 1431 1439 2819 2840 2850 2874 2888 2896 2915 2929 2956 3001 3007", "structure_Å": "Mo1 0.00 0.00 0.89; C2 -1.18 -1.92 3.12; H3 -1.20 -2.94 3.54; H4 -0.96 -1.22 3.94; H5 -2.17 -1.69 2.71; N6 -0.14 -1.82 2.07; C7 1.16 -2.16 2.67; H8 1.17 -3.22 3.01; H9 1.37 -1.53 3.56; H10 1.97 -2.03 1.94; C11 1.20 2.32 2.52; H12 1.10 3.38 2.82; H13 1.11 1.68 3.42; H14 2.21 2.14 2.10; N15 0.18 1.97 1.53; C16 -1.12 1.73 2.12; H17 -2.22 0.86 1.72; H18 -1.09 1.63 3.22; H19 -1.84 2.51 1.81; O20 -3.34 0.44 1.50; Mo(s) -0.72 0.03 -1.47; Mo(s) 1.29 -1.84 -1.38; Mo(s) 0.31 2.51 -0.59; Mo(s) 2.29 0.57 -0.68; Mo(s) -0.64 -2.65 0.13; Mo(s) -2.69 -0.81 0.03; Mo(s) -4.64 1.10 0.11"}}, "run_times": ["a search for a fragment's poses with the learned potential PET-MAD (85 atoms): 560 s on 16 vCPUs (AMD EPYC).", "a search for a step's saddles with the learned potential PET-MAD (86 atoms): 853 s on 16 vCPUs (AMD EPYC).", "rev-vdW-DF2 search for a saddle and its ends in our DFT code, with the learned potential PET-MAD choosing the steps (86 atoms): 955 s on 16 vCPUs (AMD EPYC).", "rev-vdW-DF2 relaxation of a slab in our DFT code (66 atoms): 29 s on 16 vCPUs (AMD EPYC).", "rev-vdW-DF2 single point on a slab in our DFT code, with a search for lower electronic states, 3 runs (66 to 86 atoms): 16 to 398 s each on 16 vCPUs (AMD EPYC, Intel Xeon).", "r²SCAN+rVV10 single point on a slab in our DFT code, with a search for lower electronic states, 2 runs (66 to 86 atoms): 117 to 173 s each on 16 vCPUs (AMD EPYC).", "optB88-vdW single point on a slab in our DFT code, with a search for lower electronic states, 2 runs (66 to 86 atoms): 36 to 72 s each on 16 vCPUs (AMD EPYC).", "RPBE single point on a slab in our DFT code, with a search for lower electronic states, 2 runs (66 to 86 atoms): 34 to 77 s each on 16 vCPUs (AMD EPYC).", "searches for saddles and their ends with a learned potential, and not DFT (86 atoms): 13 s on one shared H100.", "rev-vdW-DF2 force constants of an adsorbate by finite differences in our DFT code, 4 runs (86 atoms): 518 to 2,080 s each on 16 vCPUs (AMD EPYC, Intel Xeon)."]}